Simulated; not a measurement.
{"formula": "GaAl2Sb3", "space_group": "Cc", "property": "point defect", "of": {"defect": "Al on Ga's site"}, "method": {"name": "HSE06 supercell at one k-point, with the atoms held where r²SCAN+rVV10 left them after a search in PBEsol, and corrected for its size", "program": "VASP 6.6.1, with our DFT code for the band gap and the permittivities, and pydefect 0.10.1 for the correction", "known_error": "This sort of defect wasn't checked systematically, but donors' levels deeper than 0.1 eV were 0.3 eV from measured ones on average, and anion vacancies' 0.5 eV."}, "notes": ["Charges from +2 to −2 were calculated, in a supercell of 48 atoms whose images lie 11.5 Å apart. There, at one mean-value k-point, away from Γ, VASP relaxed twelve defect structures with PBEsol, and then, with r²SCAN+rVV10, the best at each charge that the defect held. A relaxation stops, often at its first step in the second functional, once it is predicted to gain under 4 meV more in the first or 8 meV in the second, and that gain is counted. One that runs out of steps may have up to 50 meV left. The size correction (after Kumagai and Oba) uses a static permittivity of 12.7 to 12.8 by axis.", "An electron that might trap itself beside it wasn't sought. Only the nearest neighbours are listed, so longer bonds may be left out.", "The remaining notes are on the crystal's structure and ground state.", "The gap in r²SCAN+rVV10 is typically 20 to 30% too narrow, by our tests.", "With spin–orbit coupling a gap in r²SCAN+rVV10 is usually too narrow, so it needn't be nearer the real one than the gap without."], "structure": {"cell": {"a": 7.518, "b": 13.024, "c": 7.519, "beta": 109.38}, "sites": [["Ga", "4a", 0, 0.0828, 0], ["Al", "4a", -0.0003, 0.2496, 0.5], ["Al", "4a", 0.0005, 0.4165, 1.0003], ["Sb", "4a", 0.1244, 0.0826, 0.3736], ["Sb", "4a", 0.1244, 0.2489, 0.8752], ["Sb", "4a", 0.1266, 0.4166, 0.3756]], "relaxed_in": "r²SCAN+rVV10", "starting_structure": "a calculated one from the Alexandria database"}, "values": {"host_band_gap_eV": 1.58, "stable_charges": [0], "transition_levels": []}, "ground_state": {"method": "r²SCAN+rVV10", "program": "our DFT code", "energy_above_hull_meV_per_atom": 3, "magnetic_order": "none"}, "notes_on_the_results": {"notes": ["VASP then ran HSE06 on one of the defect's structures and on the perfect cell, with the atoms held. Those are the states that were stable in r²SCAN or might become so, and the hybrid hasn't tested any other charge. The valence-band top is the perfect cell's highest level, moved by r²SCAN's step from its k-point to the true top, and the gap of 1.6 eV is HSE06's by our DFT code. These values leave out spin–orbit coupling, which narrows the ground state's gap by 0.21 eV.", "The defect is neutral at every Fermi level, with no level found in the gap. No positive state was found to be stable in the gap. No negative state was found to be stable in the gap.", "Counting from the valence-band top, the study from r²SCAN+rVV10's energies, in the same gap, has no level in the gap.", "At a charge of 0, it has 4 Sb at 2.66 Å, where Ga had 4 Sb at 2.65 Å."]}, "run_times": {"this_property": ["Our DFT code, r²SCAN single point, 2 runs (12 atoms): 10 s (3×3×3 k-mesh) and 43 s (5×5×5 k-mesh) on 4 vCPUs.", "Our DFT code, r²SCAN single point with band energies (12 atoms, 3×3×3 k-mesh, bands at 76 k-points): 12 s on 16 vCPUs (Intel Xeon).", "Our DFT code, r²SCAN single point with band energies, 4 runs (12 atoms): from 11 s (3×3×3 k-mesh, bands at 9 k-points) to 20 s (4×4×4 k-mesh, bands at 4 k-points) on 4 vCPUs (AMD EPYC), summing to 67 s.", "Our DFT code, HSE06 single point with band energies (12 atoms, 36 k-points, bands at 2 k-points): 2.2 min on 16 vCPUs (AMD EPYC).", "Our DFT code, r²SCAN DFPT Γ-point phonons, permittivity and Born charges with their ground state (12 atoms, 4×4×4 k-mesh, 6×6×6 k-mesh for the density and further k-points of its own for the field's response): 4.3 min on 16 vCPUs (AMD EPYC).", "pydefect, finite-size charge corrections, 11 runs: 2 s each on 4 vCPUs (Intel Xeon), summing to 22 s.", "Its runs, timed or not, include those on the perfect crystal, and the semilocal search for the defect's structures."]}}